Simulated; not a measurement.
{"formula": "PaCCl", "space_group": "C2/m", "property": "relaxed structure and formation energy", "method": {"name": "r²SCAN+rVV10", "program": "dft", "known_error": "On compounds of Pa to Cm in our tests, with or without rVV10, it missed over 50 measured formation enthalpies by 0.07 to 0.08 eV per atom and 147 volumes by 2.2% on average. Its competing phases and elements may have used any of our builds. Put on one zero, their energies agreed within 0.13 meV per atom in nine of ten, but about one magnetic run in fifty ended in another state."}, "notes": ["The hull is built from a list of measured and predicted phases of these elements, in the same method. Most of those were relaxed by a learned potential and then loosely by DFT, which in a few left the potential's cell as it was.", "In our tests the cohesive energies of Th to Cm missed by up to 1 eV per atom.", "Few compounds of Pa have been made, so a missing competing phase is likelier than usual.", "A partly filled 5f shell has several states in r²SCAN, and a calculation can end in one that is up to 0.1 eV per atom above the lowest, with another gap and another ranking of the magnetic orders. In our tests, r²SCAN's volumes for metals with moments on uranium, plutonium or americium ran from 6% too small to 15% too large.", "Protactinium has no stable isotope, so this crystal is radioactive.", "Without a U, r²SCAN+rVV10 can turn an insulating oxide or halide with moments into a metal."], "caution": "Some of these results are doubtful; see the notes after them.", "values": {"formation_energy_eV_per_atom": -1.361, "energy_above_hull_meV_per_atom": 0, "cohesive_energy_eV_per_atom": 6.65, "band_gap_eV": 0.0, "states_at_fermi_level_per_eV_per_atom": 0.15, "unenhanced_sommerfeld_coefficient_mJ_per_K2_per_mol_of_atoms": 0.36, "density_g_per_cm3": 7.74, "volume_Å3_per_atom": 19.93, "magnetic_order": "antiferromagnetic", "kind_of_order_is_decided_in_this_method": true, "net_moment_μB_per_formula_unit": 0.0, "formation_energy_with_spin_orbit_eV_per_atom": -1.365, "band_gap_with_spin_orbit_eV": 0.0, "states_at_fermi_level_with_spin_orbit_per_eV_per_atom": null, "dimensions_of_bonding": 2, "is_polar": false, "nearest_neighbours_Å": {"C–C": 1.42, "Pa–C": 2.27, "Pa–Cl": 2.83}, "neighbours": {"Pa": "5 C (1 at 2.27, 2 at 2.55 and 2 at 2.56 Å) and 3 Cl (2 at 2.83 and 1 at 3.01 Å)", "C": "1 C at 1.42 Å and 5 Pa (1 at 2.27, 2 at 2.55 and 2 at 2.56 Å)", "Cl": "3 Pa (2 at 2.83 and 1 at 3.01 Å)"}, "shortest_distances_of_other_pairs_Å": {"Pa–Pa": 3.35}, "lowest_mixture_of_other_formulas": [{"formula": "PaCl4", "space_group": "I4_1/a", "share_of_atoms": 0.417, "formation_energy_eV_per_atom": -2.297, "structure_is_by_analogy": true}, {"formula": "PaC", "space_group": "Fm-3m", "share_of_atoms": 0.333, "formation_energy_eV_per_atom": -0.58, "structure_is_from": "the Materials Project"}, {"formula": "PaC2", "space_group": "C2/c", "share_of_atoms": 0.25, "formation_energy_eV_per_atom": -0.402, "structure_is_by_analogy": true}], "energy_above_that_mixture_meV_per_atom": -110}, "structure": {"cell": {"a": 7.239, "b": 3.588, "c": 9.231, "beta": 94.13}, "sites": [["Pa", "4i", 0.1482, 0, 0.1477], ["C", "4i", 0.4238, 0, 0.0446], ["Cl", "4i", 0.1651, 0, 0.6552]], "relaxed_in": "r²SCAN+rVV10", "before_relaxation": {"source": "a guess, made by putting other elements into another crystal's structure, and relaxing or resizing it with learned potentials", "space_group": "C2/m", "cell": {"a": 7.206, "b": 3.621, "c": 9.892, "beta": 94.94}, "sites": [["Pa", "4i", 0.149, 0, 0.136], ["C", "4i", 0.4229, 0, 0.042], ["Cl", "4i", 0.1658, 0, 0.6778]]}}, "notes_on_the_results": {"notes": ["DFT reaches this structure both by itself and after a learned potential has taken the relaxation's first steps. No distortion of lower symmetry was looked for, except any that an order of spins or orbitals brings, so the crystal may be unstable against one.", "The values with spin–orbit coupling rest on a further run, with no atom moved and the spins started along c. All the others leave it out. With Pa to Cm we haven't tested the coupling's effect on the formation energy against measurement, and it can differ much between functionals and between programs. The states vary steeply with energy near the Fermi level, so their average can be far from the density at that level itself.", "The states at the Fermi level are averaged over about 0.1 eV. Its bands overlap so little that this average may be what gives it most of them, so they and the Sommerfeld coefficient are only rough.", "Through its 5 C and 3 Cl, Pa shares faces with 3 Pa, and edges with 8 Pa.", "The strongest bonds, judged by their lengths, form layers, and the shortest contact between those is Cl–Cl at 3.60 Å.", "The formation energy is relative to tetragonal Pa, graphite and Cl₂ molecules.", "The PaCl₄ in the mixture lies 2 meV per atom below a measured form, which is in space group I4_1/amd (COD 4031206).", "Another structure of this formula, one from Alexandria in space group P4/nmm, lies 19 meV per atom above the crystal.", "The moments on protactinium are the spins alone, without the orbital moment, which opposes the spin and is usually as large or larger. The real moments on protactinium, and their order, may be quite different, and in many such metals they vanish.", "DFT often gives a metal weak moments that the real one lacks, so this one's may not be real.", "Against the structure on which the magnetic orders were first compared, the lowest one's relaxation strains the crystal by up to 1.9%.", "Any gap is under 0.05 eV, as the valence and conduction bands touch or nearly do. They are at most 0.01 eV apart. DFT can miss strong correlation in the 5f bands of protactinium, so the real states at the Fermi level may be quite different.", "With spin–orbit coupling it has no gap, as the valence and conduction bands overlap by at least 0.09 eV. Without it there is none, as they touch."]}, "run_times": {"relaxation_and_ground_state": ["The learned potential PET-MAD, first guess at the structure, which DFT may not use (6 atoms): 15 s on 4 vCPUs (Intel Xeon).", "r²SCAN+rVV10 single point, 3 runs (6 atoms): from 10 s (288 k-points, light settings) to 16 s (80 k-points, spin-polarised) on 4 vCPUs (Intel Xeon), summing to 39 s.", "r²SCAN+rVV10 single point, 15 runs (spin-polarised, light settings): from 7 s (6 atoms, 288 k-points) to 21 s (12 atoms, 150 k-points) on 16 vCPUs (Intel Xeon), summing to 3.1 min.", "r²SCAN+rVV10 relaxation, 10 runs (spin-polarised): from 6 s (6 atoms, 144 k-points, 2 steps) to 49 s (6 atoms, 320 k-points, 8 steps) on 16 vCPUs (Intel Xeon), summing to 5.0 min.", "r²SCAN+rVV10 single point with band energies, 2 runs (6 atoms, 784 k-points, spin-polarised): 20 s (bands at 13 k-points) and 57 s (bands at 466 k-points) on 16 vCPUs (Intel Xeon).", "r²SCAN+rVV10 single point with density of states (6 atoms, 192 k-points, 1,536-point k-mesh for the density of states, spin-polarised): 18 s on 16 vCPUs (Intel Xeon).", "r²SCAN+rVV10+SOC single point with density of states (6 atoms, 192 k-points, 1,536-point k-mesh for the density of states): 57 s on 16 vCPUs (Intel Xeon).", "r²SCAN+rVV10+SOC single point with band energies (6 atoms, 192 k-points, bands at 13 k-points): 26 s on 16 vCPUs (Intel Xeon).", "Together these used 3.0 vCPU-hours."]}}